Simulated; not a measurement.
{"formula": "FeP4", "space_group": "P2_1/c", "property": "relaxed structure and ground state", "method": {"name": "PBE", "program": "dft", "in_general": "The crystal is relaxed with density functional theory in a plane-wave PAW code, using PBE, a GGA functional, with spin. DFT starts from a learned potential's guess (PET-MAD or PET-OMat) where that lies near the starting structure, and from the starting structure too where the guess goes far. A few collinear magnetic orders are tried wherever a moment survives, and the relaxation keeps the starting symmetry unless such an order lowers it. All this is at 0 K, for perfectly ordered crystals, without zero-point energy, spin–orbit coupling, a Hubbard U or long-range dispersion forces."}, "values": {"volume_Å3_per_atom": 14.53, "density_g_per_cm3": 4.11, "formation_energy_eV_per_atom": -0.409, "band_gap_eV": 0.88, "least_direct_gap_eV": 0.92, "magnetic_order": "none"}, "structure": {"cell": {"a": 4.623, "b": 13.698, "c": 7.023, "beta": 101.49}, "sites": [["Fe", "2a", 0, 0, 0], ["Fe", "4e", 0.1418, 0.17, 0.382], ["P", "4e", 0.0702, 0.7251, 0.8642], ["P", "4e", 0.1943, 0.5541, 0.2504], ["P", "4e", 0.263, 0.6127, 0.6943], ["P", "4e", 0.3438, 0.1069, 0.1473], ["P", "4e", 0.368, 0.0561, 0.5704], ["P", "4e", 0.4923, 0.2197, 0.9693]], "relaxed_in": "PBE", "starting_structure": "a calculated one from the Materials Project", "before_relaxation": {"space_group": "P2_1/c", "cell": {"a": 4.608, "b": 13.618, "c": 6.985, "beta": 101.53}, "sites": [["Fe", "2a", 0, 0, 0], ["Fe", "4e", 0.1422, 0.1695, 0.3813], ["P", "4e", 0.0733, 0.7249, 0.8643], ["P", "4e", 0.1967, 0.5535, 0.2505], ["P", "4e", 0.264, 0.613, 0.6954], ["P", "4e", 0.3458, 0.1073, 0.1465], ["P", "4e", 0.3687, 0.0559, 0.5707], ["P", "4e", 0.4926, 0.2193, 0.9687]]}}, "notes_on_the_results": {"notes": ["Relaxed FeP₄: space group P2_1/c, 30 atoms in the primitive cell, 14.53 Å³ per atom, 4.11 g/cm³", "Neighbours: Fe1 and Fe2 have 6 P at 2.17 to 2.32 Å [FeP₆ octahedron, angles 77 to 103°]. P1, P2 and P4 have 2 P at 2.18 to 2.26 Å and 2 Fe at 2.22 to 2.32 Å. P3, P5 and P6 have 3 P at 2.18 to 2.30 Å and 1 Fe at 2.17 to 2.25 Å. The shortest Fe–Fe distance is 3.51 Å.", "Formation energy: −0.409 eV per atom, from ferromagnetic bcc Fe (space group Im-3m) and black P (space group Cmce; measured enthalpies usually start from red P or else from white P, which lies higher).", "Magnetism: no moments survive from a start with parallel spins.", "Band gap (PBE): 0.88 eV, indirect, from a point near k = (0.19, 0, −0.4) to a point near k = (0.2, 0, −0.26). At their nearest, the two edges' k-points lie 0.14 Å⁻¹ apart. The least direct gap is 0.92 eV, at a point near k = (0.22, 0, −0.33). Here k is in the reciprocal axes of the conventional cell."]}, "run_times": {"this_calculation": ["The learned potential PET-OMat, first guess at the structure, which DFT may not use (30 atoms): 12 s on 4 vCPUs (AMD EPYC).", "PBE single point (30 atoms, 20 k-points, spin-polarised): 33 s on 4 vCPUs (AMD EPYC).", "PBE single point, 2 runs (30 atoms): 10 s (96 k-points) and 12 s (108 k-points) on 16 vCPUs (AMD EPYC).", "PBE relaxation (30 atoms, 56 k-points, 6 steps): 14 s on 16 vCPUs (AMD EPYC).", "PBE single point with band energies, 3 runs (30 atoms, 56 k-points): from 16 s (bands at 21 k-points) to 48 s (bands at 126 k-points) on 16 vCPUs, summing to 82 s.", "Together these used 34 vCPU-minutes."]}}